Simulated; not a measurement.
{"formula": "Cs4H2BrF", "space_group": "Imma", "property": "orbital make-up of the electronic states", "method": {"name": "r²SCAN+rVV10, with Löwdin's projections of the states", "program": "our DFT code", "known_error": "In our tests on 61 crystals, our DFT code and VASP agreed within 0.05 eV on a centre and 1 point on a share nine times in ten, but another choice of orbitals often changes a share by 10 to 60% of itself, and typically moves a centre by 0.1 eV, or by 0.3 for an early metal's d and 0.7 for a metal's p."}, "notes": ["Our DFT code projects the states on free atoms' orbitals, made orthogonal by Löwdin's method, and our own script averages over energy, so counts and shares are approximate.", "A shell's centre is the mean energy of the middle 80% of its filled states, over all its element's atoms, and its marks are the means around their 10% and 90% points. Its count includes its share of the bonds, so a formally empty shell has one too.", "What a shell has below the lowest energy that is counted, as in the 2s bands of N, O and F, is left out, so its count can be short.", "Energies are from the valence-band top, and states are counted down to −12 eV, or −17 for Cs 5p. A shell may have gaps between its marks, so its centre is a mean and needn't be a level. Weight in a distant band can pull a mark far out, and the centre too.", "The shares of the highest filled and the lowest empty state are means over any states that are degenerate with them. Those within 0.3 eV can differ, since a flatter band nearby can outweigh that state.", "The empty d shell of Cs isn't projected on, so the other atoms' shares take in part of that weight.", "These states are calculated without spin–orbit coupling, which would split Br 4p and Cs 5p.", "The remaining notes are on the crystal's structure and ground state.", "The gap in r²SCAN+rVV10 is typically 20 to 30% too narrow, by our tests."], "caution": "Some of these results are doubtful; see the notes after them.", "values": {"filled_shells": {"Cs 5p": {"electrons_per_atom": 6.0, "centre_eV": -8.2, "lower_mark_eV": -8.6, "upper_mark_eV": -7.9}, "H 1s": {"electrons_per_atom": 1.6, "centre_eV": -0.29, "lower_mark_eV": -0.8, "upper_mark_eV": 0.0}, "Br 4p": {"electrons_per_atom": 5.8, "centre_eV": -2.45, "lower_mark_eV": -2.9, "upper_mark_eV": -2.3}, "F 2p": {"electrons_per_atom": 5.8, "centre_eV": -2.9, "lower_mark_eV": -3.0, "upper_mark_eV": -2.8}}, "shares_within_0.3_eV_of_the_valence_band_top_percent": {"H 1s": 81, "F 2p": 1, "the rest": 18}, "shares_within_0.3_eV_of_the_conduction_band_bottom_percent": {"H 1s": 1, "Br 4p": 1, "the rest": 98}, "shares_of_the_highest_filled_state_percent": {"H 1s": 87, "F 2p": 1, "the rest": 12}, "shares_of_the_lowest_empty_state_percent": {"H 1s": 1, "the rest": 99}}, "structure": {"cell": {"a": 9.086, "b": 9.213, "c": 13.036}, "sites": [["Cs", "8h", 0, 0.0304, 0.2673], ["Cs", "8i", 0.2597, 0.25, 0.0136], ["H", "4a", 0, 0, 0], ["H", "4c", 0.25, 0.25, 0.25], ["Br", "4d", 0.25, 0.25, 0.75], ["F", "4b", 0, 0, 0.5]], "relaxed_in": "r²SCAN+rVV10", "starting_structure": "a calculated one from the Alexandria database"}, "ground_state": {"method": "r²SCAN+rVV10", "program": "our DFT code", "energy_above_hull_meV_per_atom": 64, "magnetic_order": "none"}, "notes_on_the_results": {"notes": ["The highest energy at which Cs 5p holds most of the states is −7.86 eV, and the next band begins 4.85 eV above that.", "The rest of the states lies in shells that aren't named, such as most elements' outer s, or in no orbital, as between the atoms. At the conduction-band bottom it is so large that the named shells are a poor description. Most metals' empty p shells aren't projected on, so their neighbours' counts and shares take in part of that weight."]}, "run_times": {"this_property": ["Our DFT code, r²SCAN+rVV10 single point with density of states (16 atoms, 4×4×4 k-mesh, 9×9×9 k-mesh for the density of states): 85 s on 16 vCPUs (Intel Xeon)."]}}